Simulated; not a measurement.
{"series": "Selective deposition: a molecule's loss from a layer of SiMe₃(NMe₂) [(dimethylamino)trimethylsilane] on bare Mo(110), by each co-reactant", "what_changes": "the co-reactant", "about": "These values are gathered from the members' own records, and the series may have further members that aren't given here. A pair of members is compared in the methods that have both. The methods disagree on it if two put it in opposite orders, each by more than any stated margin, and it's otherwise too close to tell if one is within that margin. Signs are counted likewise. A percentage is null where the mean size is within the margin. Agreement between methods doesn't show that they're right.", "quantities": [{"quantity": "the energy of the fastest reaction's top, from the reactants, in eV", "methods_and_checks": ["Each member is the first loss from one small, full layer, of a molecule from its better-held half (or of the nearest pairs, for a disulfide). A molecule's going back as it came is left out of the losses by heat. Which sorts were searched depends on what lies near those molecules, such as a proton of the face's, so a difference between members may be their packings' doing. A lower path, or another reaction altogether, may exist. Plane-wave PAW DFT on slabs in the DFT code. Learned potentials proposed the structures, r²SCAN+rVV10 converged them, and any other method is a single point on those. Energies have no zero-point terms. The fastest of the searched reactions is taken for each member, by transition-state theory at 250 °C and 10 Pa, so its sort can change along the series. No rate can exceed the gas's collisions with a site. A star marks what is bound to the surface, and an amorphous face is one small patch, whose sites may not be typical. A product can fall back until its by-product leaves, or until a further step uses it up, which is assumed to take a second. An H atom that splits off an arriving molecule on a metal is assumed not to return. This method's transition states missed our check against measurements: r²SCAN+rVV10 put 18 of 19, mostly of small molecules on silicon and metals, lower against the gas than experiments do, and was off by 0.38 eV on average (76% of their mean size, or 3.7 decades in a rate at 250 °C), and rev-vdW-DF2 by 0.30 eV (59%). A second check judged r²SCAN+rVV10's mean errors by pass marks that we fixed beforehand. Its measurements are mostly of small molecules, and its desorptions mostly of weakly bound ones, near 200 K. The 55 free-energy barriers to desorption from metals were 22% off, mostly too high, which passes, but is no better than guessing one value for all (rev-vdW-DF2 was 30% off, mostly too low, and misses). Without Au and Ag r²SCAN+rVV10's error is 32%, which would miss. The 31 on bare oxides and graphite were 18% off, which passes (rev-vdW-DF2 was 29% off, and misses). The 20 prefactors of desorption were 1.5 decades off, mostly too high, which only just passes, but is no better than guessing one value for all. The 16 free-energy barriers to a first reaction on metals were 26% off, mostly too low, which misses (rev-vdW-DF2 was 26% off, mostly too low, and misses). The 14 free-energy barriers to a layer's decomposition on metals were 51% off, mostly too high, which misses, and is no better than guessing one value for all (rev-vdW-DF2 was 50% off, and misses). The worst was four times too high, in a perfect layer that left its fragments no free site, and 3 more layers gave no value. The 10 chances that a precursor reacts at a collision were 4.2 decades off, too high in 8, which misses, and is no better than guessing one value for all (rev-vdW-DF2 was 4.0 decades off, too high in 8, and misses). About half of those references are our estimates from the dose that saturates a face, whereas the calculation is for its best site. The 12 chances that H₂ or CH₄ reacts at a collision with a metal were 1.6 decades off, too high in 12, which passes (rev-vdW-DF2 was 1.0 decades off, too high in 10, and passes). The 43 full layers' densities were 27% off, which misses. On metals the outcome was right for 42 of 43 molecules that react on heating, and 18 of 27 that leave whole, which misses. Another 5 of its slowest cases hadn't ended. No rate was checked for a precursor of Mo, Ru or Hf, on a native oxide, or for any precursor on a layer. These are calculated steps on ideal slabs, and no forecast of whether or where a film grows, even where the methods agree. A rule that we built on such steps called 22 of 50 published cases of selective deposition rightly (44%), where always saying “no selectivity” gets 25."], "members": [{"member": "H₂O [water]", "note": "C₅H₁₄NSi* + H₂O → SiMe₃(NMe₂) + OH*. In r²SCAN+rVV10 its products lie 0.27 eV above that top, which can matter more to its rate. Its cell is the wider one. The face has rearranged under the bound molecule, in that 1 of its Mo–H and 1 of its Mo–C bonds parted. The binding includes that, and no barrier to it was searched for. The layer is crowded, in that its weakest molecule gains 0.4 eV less than a lone one in r²SCAN+rVV10. Any one molecule's loss can relieve that, so a fast loss may only thin the layer.", "r²SCAN+rVV10": 0.18, "optB88-vdW": 0.16}]}, {"quantity": "the fastest reaction's barrier from the bound molecule, in eV"}, {"quantity": "the fastest reaction's effective free-energy barrier G at 250 °C and 10 Pa, in eV, such that its rate for a site is (kT/h) exp(−G/kT)"}]}